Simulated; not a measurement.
{"formula": "Ti2NbMn2", "space_group": "Cmcm", "property": "Bader charges", "method": {"name": "r²SCAN, with Bader's analysis of the density", "program": "our DFT code", "known_error": "In our tests on over 100 crystals, our DFT code's and VASP's mean charges of an element differed by 0.01 e in the median, and by about 0.3 e at most, in perchlorates, where our DFT code's match a calculation with all the electrons."}, "notes": ["Sites are numbered by element in the order of the structure's list, and are given only where an element's atoms differ by 0.05 e or more.", "A Bader charge is not an oxidation state: in a salt it's usually smaller, and in an alloy it also counts how the atoms share the space.", "Our own script averages the atoms' charges, and gives any maximum of the density on a bond between two like atoms of a non-metal or metalloid to those atoms.", "Electrons between the atoms, as in an electride, count as an atom's unless the density has a maximum there.", "The remaining notes are on the crystal's structure and ground state.", "r²SCAN can give a metal moments that are too large, or that the real one lacks, and can choose the wrong order."], "caution": "The crystal's structure or ground state is in some doubt; see the notes after the results.", "structure": {"cell": {"a": 3.028, "b": 21.427, "c": 4.396}, "sites": [["Ti", "4c", 0, 0.047, 0.25], ["Ti", "4c", 0, 0.2373, 0.25], ["Nb", "4c", 0, 0.8573, 0.25], ["Mn", "4c", 0, 0.4518, 0.25], ["Mn", "4c", 0, 0.6456, 0.25]], "relaxed_in": "r²SCAN", "starting_structure": "a calculated one from the Alexandria database"}, "values": {"mean_charges_e": {"Ti": 0.95, "Nb": 0.35, "Mn": -1.12}, "charges_of_unlike_sites_e": {"Ti1": 1.2, "Ti2": 0.7, "Mn1": -1.04, "Mn2": -1.2}, "mean_basin_volumes_Å3": {"Ti": 11.2, "Nb": 16.3, "Mn": 16.3}}, "ground_state": {"method": "r²SCAN", "program": "our DFT code", "energy_above_hull_meV_per_atom": 60, "magnetic_order": "ferromagnetic", "kind_of_order_is_decided_in_this_method": false}, "notes_on_the_results": {"notes": ["The remaining notes are on the crystal's structure and ground state.", "The magnetic order is undecided, since the lowest states are too close to rank with confidence."]}, "run_times": {"this_property": ["Our DFT code, r²SCAN single point with Bader charges (10 atoms, 720 k-points, spin-polarised): 61 s on 16 vCPUs (AMD EPYC)."]}}